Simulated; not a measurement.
{"formula": "Gd2Zn6Ge3", "space_group": "P-62m", "property": "orbital make-up of the electronic states", "method": {"name": "r²SCAN, with Löwdin's projections of the states", "program": "our DFT code", "known_error": "In our tests on 61 crystals, our DFT code and VASP agreed within 0.05 eV on a centre and 1 point on a share nine times in ten, but another choice of orbitals often changes a share by 10 to 60% of itself, and typically moves a centre by 0.1 eV, or by 0.3 for an early metal's d and 0.7 for a metal's p."}, "notes": ["Our DFT code projects the states on free atoms' orbitals, made orthogonal by Löwdin's method, and our own script averages over energy, so counts and shares are approximate.", "A shell's centre is the mean energy of the middle 80% of its filled states, over all its element's atoms, and its marks are the means around their 10% and 90% points. Its count includes its share of the bonds, so a formally empty shell has one too.", "In our tests against measurement (in arXiv:1505.05245 and arXiv:2007.11150), r²SCAN put the d states of Zn and Cd 1.6 to 3.2 eV too high.", "r²SCAN puts Gd's filled 4f states about 3 eV too high, and its empty ones too low.", "Energies are from the Fermi level, and states are counted down to −12 eV, or −17 for Gd 5d, Zn 3d, Ge 4s and Ge 4p. A shell may have gaps between its marks, so its centre is a mean and needn't be a level. Weight in a distant band can pull a mark far out, and the centre too.", "Densities of states are of both spins, and are converged to about 5%, except beside narrow peaks and in dips. Those at the Fermi level are averaged over about 0.1 eV, so beside a steep edge they take in its tail.", "The rest of the states lies in shells that aren't named, such as most elements' outer s, or in no orbital, as between the atoms. Most metals' empty p shells aren't projected on, so their neighbours' counts and shares take in part of that weight.", "The d shell of Gd is wide enough to take in part of the neighbours' states, so its weight in the filled states and at the Fermi level can be too high.", "These states are calculated without spin–orbit coupling, which would split Gd 4f.", "The remaining notes are on the crystal's structure and ground state.", "r²SCAN can choose the wrong magnetic order in a metal."], "values": {"filled_shells": {"Gd 5d": {"electrons_per_atom": 2.5, "centre_eV": -2.95, "lower_mark_eV": -8.4, "upper_mark_eV": -0.6}, "Gd 4f": {"electrons_per_atom": 7.1, "centre_eV": -5.83, "lower_mark_eV": -5.9, "upper_mark_eV": -5.8}, "Zn 3d": {"electrons_per_atom": 10.0, "centre_eV": -8.08, "lower_mark_eV": -8.6, "upper_mark_eV": -7.6}, "Ge 4s": {"electrons_per_atom": 1.5, "centre_eV": -9.45, "lower_mark_eV": -11.1, "upper_mark_eV": -4.6}, "Ge 4p": {"electrons_per_atom": 3.7, "centre_eV": -3.44, "lower_mark_eV": -7.1, "upper_mark_eV": -1.3}}, "states_at_the_fermi_level_per_eV_per_atom": 0.14, "mean_states_per_eV_per_atom_in_ranges_from_the_fermi_level": {"−1.5 to 0 eV": 0.27, "−0.3 to 0 eV": 0.14, "0 to 0.3 eV": 0.14, "0 to 1.5 eV": 1.06}, "shares_at_the_fermi_level_percent": {"Gd 5d": 41, "Ge 4p": 16, "Gd 4f": 5, "Ge 4s": 3, "Zn 3d": 2, "the rest": 34}, "states_at_the_fermi_level_per_eV_per_atom_of_its_element": {"Gd 5d": 0.31, "Gd 4f": 0.035, "Zn 3d": 0.004, "Ge 4s": 0.014, "Ge 4p": 0.08}}, "structure": {"cell": {"a": 7.545, "c": 4.013}, "sites": [["Gd", "2c", "1/3", "2/3", 0], ["Zn", "3f", 0.1898, 0, 0], ["Zn", "3g", 0.7134, 0, 0.5], ["Ge", "3g", 0.3853, 0, 0.5]], "relaxed_in": "r²SCAN", "starting_structure": "a measured one from the Crystallography Open Database"}, "ground_state": {"method": "r²SCAN", "program": "our DFT code", "energy_above_hull_meV_per_atom": 0, "magnetic_order": "antiferromagnetic"}, "notes_on_the_results": {"notes": ["Within 1.5 eV of the Fermi level the density of states, per eV and atom and averaged over about 0.1 eV, is highest (4.23) at +1.25 eV. It stays above half of that from +1.12 to +1.38 eV. Within 1.5 eV of the Fermi level it is lowest (0.13) at −0.05 eV."]}, "run_times": {"this_property": ["Our DFT code, r²SCAN single point with density of states (22 atoms, 180 k-points, 800-point k-mesh for the density of states, spin-polarised): 96 s on 16 vCPUs (AMD EPYC)."]}}